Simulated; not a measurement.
{"formula": "Co4Ni", "space_group": "I4/m", "property": "Raman spectrum", "method": {"name": "harmonic modes at Γ, from force constants by displacements in r²SCAN", "program": "The DFT code, with our own scripts for the modes and their symmetries", "known_error": "In our tests on 8 metals, half of 23 measured Raman lines were met within 2.1%, but three were 13 to 15% off."}, "notes": ["The lines' areas aren't calculated.", "Scattering by magnons is left out.", "The k-points can move a metal's low modes far: in our tests a denser mesh raised one by half in one metal, and made a large imaginary one real in another.", "The remaining notes are on the crystal's structure and ground state.", "r²SCAN puts the magnetic metals Cr, Fe and Co too low in energy beside many of their compounds, so one that has been made can seem unstable, most of all where that element is among its competing phases.", "r²SCAN can give a metal moments that are too large, or that the real one lacks, and can choose the wrong order."], "caution": "Some of these results are doubtful; see the notes after them.", "values": {"lines_allowed_by_symmetry": 5, "strongest_line_cm-1": null, "strongest_line_percent_of_area": null, "strongest_line_efficiency_1e-9_per_cm_per_sr": null, "total_efficiency_1e-9_per_cm_per_sr": null, "lines": [{"frequency_cm-1": 195, "symmetry": "Ag", "kinetic_energy_and_motion": "Co 100%"}, {"frequency_cm-1": 208, "symmetry": "Bg", "kinetic_energy_and_motion": "Co 100%"}, {"frequency_cm-1": 221, "symmetry": "Eg", "kinetic_energy_and_motion": "Co 100%"}, {"frequency_cm-1": 232, "symmetry": "Bg", "kinetic_energy_and_motion": "Co 100%"}, {"frequency_cm-1": 256, "symmetry": "Ag", "kinetic_energy_and_motion": "Co 100%"}], "optical_modes_by_where_symmetry_allows_them": {"Raman": "2Ag + 2Bg + Eg", "infrared": "Au + 2Eu", "neither Raman nor infrared": "Bu"}}, "structure": {"cell": {"a": 5.51, "c": 3.525}, "sites": [["Co", "8h", 0.2011, 0.4001, 0], ["Ni", "2a", 0, 0, 0]], "relaxed_in": "r²SCAN", "starting_structure": "a calculated one from the Alexandria database"}, "ground_state": {"method": "r²SCAN", "program": "dft", "energy_above_hull_meV_per_atom": 27, "magnetic_order": "ferromagnetic"}, "notes_on_the_results": {"notes": ["In r²SCAN the crystal has no gap, so any laser would be in resonance.", "A separate calculation of its harmonic spectrum, by frozen waves, found no imaginary mode at its own wavevectors."]}, "run_times": {"this_property": ["r²SCAN finite-difference Γ-point phonons with their ground state (5 atoms, 2,048 k-points, spin-polarised): 7.2 min on 16 vCPUs (AMD EPYC)."]}}